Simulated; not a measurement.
{"formula": "Cs2KMn(CN)6", "space_group": "P2_1/c", "property": "phonon spectrum", "method": {"name": "harmonic phonons by finite displacements in r²SCAN", "program": "The DFT code for the forces and phonopy 4.13 for the interpolation, with our own scripts for the force constants and sums", "known_error": "In our tests of r²SCAN on magnetic insulators, mostly with a U, the highest optical frequency at Γ, without any longitudinal shift, was typically 1% from the measured one and at worst 35% (17 crystals), and the entropy, which lacks the spins' part, up to 22% too low (4)."}, "notes": ["The force constants are from frozen waves at 8 distinct wavevectors, on a superlattice that is at least 15 Å across.", "The LO–TO splitting is from Born charges and ε∞ found by perturbation theory with PBEsol+U, on the crystal as relaxed in PBEsol+U, with a U of 3.9 eV on Mn, so the longitudinal modes and the highest frequency are less sure than the rest.", "The sums over the modes are given whether or not the crystal survives to each temperature, and leave out anharmonicity, thermal expansion and the spins' part.", "An instability between the calculated wavevectors could be missed, as could a weak one to a uniform strain.", "The Debye temperature is that of a Debye spectrum with the same mean frequency, and can lie far from the usual one, which rests on the sound waves.", "The dispersion's lines are in the reciprocal axes of the conventional cell, and run from Γ up to the wave that doubles the primitive cell. A point with * is interpolated, which is least sure for the lowest branches, and can make a real mode imaginary. At ζ = 0 the longitudinal modes have their shift for that direction. Only the lowest and the highest modes are listed, and … stands for the rest.", "Wavevectors q are in the reciprocal axes of the conventional cell.", "The remaining notes are on the crystal's structure and ground state.", "r²SCAN can choose the wrong magnetic order, or give one to a crystal that really has none."], "caution": "The crystal's structure or ground state is in some doubt; see the notes after the results.", "values": {"has_imaginary_modes": false, "highest_frequency_cm-1": 2174, "optical_frequencies_at_gamma_cm-1": [25, 35, 35, 38, 38, 39, 42, 47, 48, 53, 53, 58, 62, 64, 65, 68, 69, 81, 84, 87, 88, 88, 98, 103, 104, 105, 109, 110, 111, 113, 114, 130, 131, 138, 139, 144, 146, 146, 160, 161, 165, 172, 174, 175, 183, 301, 302, 308, 309, 323, 325, 355, 355, 361, 361, 364, 364, 369, 369, 381, 381, 385, 385, 397, 397, 420, 420, 420, 421, 430, 432, 440, 441, 455, 455, 468, 468, 515, 515, 540, 540, 2129, 2136, 2141, 2142, 2153, 2154, 2159, 2160, 2161, 2161, 2174, 2174], "frequencies_at_zone_boundary_cm-1": {"q = (0, 0, 1/2)": [17, 17, 22, 22, 33, 33, 35, 35, 42, 42, 49, 49, 57, 57, 60, 60, 63, 63, 74, 74, 84, 84, 86, 86, 93, 93, 102, 102, 108, 108, 111, 111, 122, 122, 133, 133, 137, 137, 148, 148, 153, 153, 162, 162, 172, 172, 178, 178, 301, 301, 308, 308, 324, 324, 356, 356, 362, 362, 364, 364, 369, 369, 381, 381, 385, 385, 397, 397, 420, 420, 421, 421, 433, 433, 440, 440, 455, 455, 469, 469, 515, 515, 540, 540, 2132, 2132, 2142, 2142, 2153, 2153, 2160, 2160, 2162, 2162, 2174, 2174], "q = (1/2, 0, 0)": [20, 24, 27, 29, 31, 31, 32, 39, 39, 39, 42, 44, 59, 62, 62, 65, 73, 73, 74, 79, 80, 82, 84, 89, 91, 95, 96, 101, 103, 105, 107, 110, 122, 126, 128, 136, 143, 145, 149, 152, 156, 158, 160, 164, 165, 166, 173, 174, 301, 301, 308, 309, 323, 324, 355, 355, 362, 363, 363, 364, 369, 371, 381, 381, 385, 386, 398, 399, 420, 420, 421, 421, 430, 432, 440, 440, 455, 455, 468, 470, 515, 515, 540, 541, 2133, 2134, 2142, 2143, 2153, 2153, 2159, 2160, 2162, 2162, 2174, 2174], "q = (1/2, 0, 1/2)": [23, 23, 29, 29, 32, 32, 35, 35, 40, 40, 47, 47, 52, 52, 63, 63, 68, 68, 77, 77, 79, 79, 86, 86, 96, 96, 98, 98, 105, 105, 108, 108, 123, 123, 130, 130, 140, 140, 146, 146, 161, 161, 164, 164, 166, 166, 179, 179, 301, 301, 309, 309, 324, 324, 355, 355, 362, 362, 364, 364, 370, 370, 381, 381, 385, 385, 399, 399, 420, 420, 421, 421, 430, 430, 440, 440, 455, 455, 469, 469, 515, 515, 540, 540, 2134, 2134, 2143, 2143, 2153, 2153, 2159, 2159, 2162, 2162, 2174, 2174], "q = (0, 1/2, 0)": [24, 24, 29, 29, 33, 33, 38, 38, 42, 42, 44, 44, 50, 50, 66, 66, 71, 71, 76, 76, 81, 81, 86, 86, 91, 91, 98, 98, 107, 107, 112, 112, 119, 119, 129, 129, 141, 141, 152, 152, 155, 155, 161, 161, 171, 171, 177, 177, 301, 301, 308, 308, 324, 324, 356, 356, 361, 361, 364, 364, 370, 370, 381, 381, 385, 385, 398, 398, 420, 420, 421, 421, 432, 432, 440, 440, 455, 455, 469, 469, 515, 515, 540, 540, 2131, 2131, 2142, 2142, 2153, 2153, 2159, 2159, 2162, 2162, 2174, 2174], "q = (0, 1/2, 1/2)": [24, 24, 26, 26, 32, 32, 36, 36, 42, 42, 45, 45, 64, 64, 64, 64, 73, 73, 75, 75, 79, 79, 87, 87, 88, 88, 99, 99, 107, 107, 112, 112, 126, 126, 128, 128, 142, 142, 152, 152, 154, 154, 161, 161, 165, 165, 176, 176, 300, 300, 308, 308, 324, 324, 356, 356, 362, 362, 364, 364, 370, 370, 382, 382, 385, 385, 398, 398, 420, 420, 421, 421, 433, 433, 440, 440, 455, 455, 469, 469, 515, 515, 540, 540, 2130, 2130, 2142, 2142, 2153, 2153, 2159, 2159, 2162, 2162, 2174, 2174], "q = (1/2, 1/2, 0)": [26, 26, 30, 30, 33, 33, 34, 34, 39, 39, 40, 40, 59, 59, 62, 62, 65, 65, 71, 71, 75, 75, 81, 81, 98, 98, 103, 103, 110, 110, 111, 111, 124, 124, 127, 127, 131, 131, 150, 150, 156, 156, 163, 163, 172, 172, 180, 180, 301, 301, 309, 309, 324, 324, 356, 356, 362, 362, 363, 363, 370, 370, 382, 382, 385, 385, 398, 398, 420, 420, 421, 421, 431, 431, 440, 440, 455, 455, 469, 469, 515, 515, 540, 540, 2132, 2132, 2142, 2142, 2154, 2154, 2159, 2159, 2162, 2162, 2174, 2174], "q = (1/2, 1/2, 1/2)": [26, 26, 29, 29, 31, 31, 37, 37, 40, 40, 50, 50, 52, 52, 60, 60, 63, 63, 66, 66, 80, 80, 80, 80, 94, 94, 104, 104, 107, 107, 112, 112, 119, 119, 125, 125, 134, 134, 151, 151, 157, 157, 165, 165, 173, 173, 184, 184, 301, 301, 309, 309, 324, 324, 355, 355, 361, 361, 363, 363, 370, 370, 381, 381, 385, 385, 398, 398, 420, 420, 421, 421, 430, 430, 440, 440, 455, 455, 468, 468, 515, 515, 540, 540, 2133, 2133, 2142, 2142, 2154, 2154, 2159, 2159, 2162, 2162, 2174, 2174]}, "dispersion_cm-1": {"(ζ, 0, 0)": {"ζ = 0": [0, 0, 0, 25, 35, 35, 38, 38, 39, 42, 47, 48, 53, 53, 59, 64, 65, "…", 2160, 2161, 2162, 2174, 2174], "ζ = 1/4*": [18, 19, 28, 30, 32, 32, 35, 36, 39, 44, 46, 50, 52, 57, 58, 60, "…", 2159, 2160, 2162, 2162, 2174, 2174], "ζ = 1/2": [20, 24, 27, 29, 31, 31, 32, 39, 39, 39, 43, 44, 59, 62, 62, "…", 2159, 2160, 2162, 2162, 2174, 2174]}, "(0, ζ, 0)": {"ζ = 0": [0, 0, 0, 25, 35, 35, 38, 39, 39, 42, 47, 48, 53, 53, 59, 61, 64, "…", 2160, 2161, 2163, 2174, 2174], "ζ = 1/4*": [14, 16, 27, 32, 34, 34, 37, 37, 38, 44, 46, 47, 51, 53, 58, "…", 2159, 2162, 2163, 2174, 2174], "ζ = 1/2": [24, 24, 29, 29, 33, 33, 38, 38, 42, 42, 44, 44, 50, 50, 66, 66, 71, 71, 76, 76, 81, 81, 86, 86, 91, 91, 99, 99, 107, 107, "…", 2142, 2142, 2153, 2153, 2159, 2159, 2162, 2162, 2174, 2174]}, "(0, 0, ζ)": {"ζ = 0": [0, 0, 0, 25, 35, 35, 38, 38, 39, 44, 47, 52, 53, 53, 61, 64, 65, "…", 2160, 2161, 2162, 2174, 2174], "ζ = 1/4*": [9, 11, 22, 22, 33, 34, 34, 36, 40, 45, 47, 52, 55, 56, 60, "…", 2160, 2162, 2162, 2174, 2174], "ζ = 1/2": [17, 17, 22, 22, 33, 33, 35, 35, 42, 42, 49, 49, 57, 57, 60, 60, 63, 63, 74, 74, 84, 84, 86, 86, 93, 93, 102, 102, 108, 108, "…", 2142, 2142, 2153, 2153, 2160, 2160, 2162, 2162, 2174, 2174]}}, "density_of_states": {"bin_width_cm-1": 200, "percent_of_modes": [50, 21, 17, 0, 0, 0, 0, 0, 0, 0, 12]}, "mean_frequency_cm-1": 467, "mean_frequency_by_element_cm-1": {"Cs": 45, "K": 124, "Mn": 303, "C": 673, "N": 485}, "debye_temperature_of_the_mean_frequency_K": 896, "widest_gap_cm-1": 1588, "branch_groups": [{"branches": 48, "range_cm-1": [0, 185], "kinetic_energy_percent": {"N": 45, "Cs": 25, "K": 12, "C": 12}}, {"branches": 2, "range_cm-1": [300, 302], "kinetic_energy_percent": {"C": 70, "N": 30}}, {"branches": 2, "range_cm-1": [308, 309], "kinetic_energy_percent": {"C": 74, "N": 26}}, {"branches": 2, "range_cm-1": [323, 325], "kinetic_energy_percent": {"C": 73, "N": 27}}, {"branches": 8, "range_cm-1": [355, 372], "kinetic_energy_percent": {"C": 68, "N": 31}}, {"branches": 4, "range_cm-1": [381, 386], "kinetic_energy_percent": {"N": 56, "C": 44}}, {"branches": 2, "range_cm-1": [397, 401], "kinetic_energy_percent": {"C": 58, "N": 32}}, {"branches": 4, "range_cm-1": [420, 421], "kinetic_energy_percent": {"C": 85, "N": 14}}, {"branches": 4, "range_cm-1": [430, 441], "kinetic_energy_percent": {"C": 74, "N": 18}}, {"branches": 2, "range_cm-1": [455, 455], "kinetic_energy_percent": {"C": 89, "N": 11}}, {"branches": 2, "range_cm-1": [468, 470], "kinetic_energy_percent": {"Mn": 51, "C": 30, "N": 18}}, {"branches": 2, "range_cm-1": [515, 515], "kinetic_energy_percent": {"C": 47, "Mn": 43, "N": 11}}, {"branches": 2, "range_cm-1": [540, 541], "kinetic_energy_percent": {"C": 53, "Mn": 38}}, {"branches": 4, "range_cm-1": [2129, 2143], "kinetic_energy_percent": {"C": 55, "N": 45}}, {"branches": 6, "range_cm-1": [2153, 2163], "kinetic_energy_percent": {"C": 56, "N": 44}}, {"branches": 2, "range_cm-1": [2174, 2174], "kinetic_energy_percent": {"C": 56, "N": 44}}], "zero_point_energy_meV_per_atom": 86.8, "vibrational_free_energy_meV_per_atom": {"50 K": 86, "100 K": 81, "200 K": 63, "298 K": 37, "600 K": -79, "1000 K": -285}, "vibrational_entropy_J_per_K_mol_atoms": {"50 K": 5.7, "100 K": 12.2, "200 K": 22.0, "298 K": 29.2, "600 K": 43.5, "1000 K": 54.9}, "isochoric_heat_capacity_J_per_K_mol_atoms": {"50 K": 7.3, "100 K": 11.6, "200 K": 16.8, "298 K": 19.1, "600 K": 21.5, "1000 K": 23.0}, "isochoric_specific_heat_at_298_K_J_per_g_K": 0.592, "mean_on_site_force_constant_N_per_m": {"Cs": 21, "K": 41, "Mn": 434, "C": 683, "N": 607}, "rms_displacement_along_one_axis_at_298_K_Å": {"Cs": 0.218, "K": 0.178, "Mn": 0.157, "C": 0.185, "N": 0.238}, "rms_displacement_along_one_axis_at_0_K_Å": {"Cs": 0.059, "K": 0.066, "Mn": 0.051, "C": 0.075, "N": 0.094}, "rms_displacement_by_axis_at_298_K_Å": {"Cs": {"a": 0.223, "b": 0.194, "c": 0.233}, "K": {"a": 0.187, "b": 0.167, "c": 0.178}, "Mn": {"a": 0.166, "b": 0.147, "c": 0.161}, "C": {"a": 0.19, "b": 0.175, "c": 0.191}, "N": {"a": 0.237, "b": 0.227, "c": 0.251}}}, "measured": ["Measured: highest zone-centre phonon 2116 cm⁻¹ (powder, infrared absorption)."], "structure": {"cell": {"a": 7.67, "b": 8.234, "c": 13.417, "beta": 123.38}, "sites": [["Cs", "4e", 0.2164, 0.0755, 0.7438], ["K", "2a", 0, 0, 0], ["Mn", "2d", 0.5, 0, 0.5], ["C", "4e", 0.2581, 0.1283, 0.4673], ["C", "4e", 0.3299, 0.7002, 0.9554], ["C", "4e", 0.4082, 0.0228, 0.3317], ["N", "4e", 0.1121, 0.2033, 0.4454], ["N", "4e", 0.2263, 0.6838, 0.4273], ["N", "4e", 0.3546, 0.0395, 0.2325]], "relaxed_in": "r²SCAN", "starting_structure": "a measured one from the Crystallography Open Database"}, "ground_state": {"method": "r²SCAN", "program": "dft", "energy_above_hull_meV_per_atom": 135, "magnetic_order": "ferromagnetic", "kind_of_order_is_decided_in_this_method": false}, "notes_on_the_results": {"notes": ["The optical frequencies at Γ are without the shift of the longitudinal modes, which takes none above the highest.", "The zone's boundary is listed only where a wave doubles the cell. The softest mode there has 55% of its kinetic energy on Cs, 16% on N and 13% on C, and moves the atoms mostly along a.", "The forces are those of its calculated ferromagnetic order at 0 K.", "The remaining notes are on the crystal's structure and ground state.", "The magnetic order is undecided, since the lowest states are too close to rank with confidence. The spins lie 7.7 Å or more apart and hardly couple, so they would be paramagnetic at all but the lowest temperatures.", "Without a U, the gap in r²SCAN of a compound with moments on an open d shell can be several times too narrow."]}, "run_times": {"this_property": ["r²SCAN single point, 227 runs (spin-polarised): from 56 s (32 atoms, 96 k-points) to 19 min (64 atoms, 48 k-points) on 16 vCPUs, summing to 31 h.", "PBEsol+U single point, 2 runs (32 atoms, 18 k-points, spin-polarised): 39 to 91 s each on 4 vCPUs (Intel Xeon).", "PBEsol+U single point (32 atoms, 60 k-points, spin-polarised): 59 s on 16 vCPUs (Intel Xeon).", "PBEsol+U search for the lowest filling of the orbitals (32 atoms, 4 k-points, spin-polarised, light settings): 5.0 min on 4 vCPUs (Intel Xeon).", "PBEsol+U relaxation (32 atoms, 18 k-points, spin-polarised, 6 steps): 32 s on 16 vCPUs (Intel Xeon).", "PBEsol+U single point with band energies, 2 runs (32 atoms, 60 k-points, spin-polarised): 43 s (bands at 56 k-points) and 2.2 min (bands at 79 k-points) on 16 vCPUs (Intel Xeon).", "PBEsol+U DFPT permittivity and Born charges with their ground state (32 atoms, 24 k-points, further k-points of its own for the field's response, spin-polarised): 7.4 min on 16 vCPUs (Intel Xeon).", "phonopy, phonon spectrum and thermal properties from given force constants (32 atoms): 16 s on 4 vCPUs (Intel Xeon).", "phonopy, phonon density of states from given force constants (32 atoms): 2 s on 4 vCPUs (Intel Xeon).", "phonopy, phonon dispersion from given force constants (32 atoms): 2 s on 4 vCPUs (Intel Xeon).", "Together these used 499 vCPU-hours."]}}